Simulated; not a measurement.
{"formula": "BaSrOTe", "space_group": "Cmcm", "property": "Bader charges", "method": {"name": "r²SCAN+rVV10, with Bader's analysis of the density", "program": "our DFT code", "known_error": "In our tests on over 100 crystals, our DFT code's and VASP's mean charges of an element differed by 0.01 e in the median, and by about 0.3 e at most, in perchlorates, where our DFT code's match a calculation with all the electrons."}, "notes": ["A Bader charge is not an oxidation state: in a salt it's usually smaller, and in an alloy it also counts how the atoms share the space.", "Our own script averages the atoms' charges, and gives any maximum of the density on a bond between two like atoms of a non-metal or metalloid to those atoms.", "The values leave out spin–orbit coupling.", "The remaining notes are on the crystal's structure and ground state.", "The gap in r²SCAN+rVV10 is typically 20 to 30% too narrow, by our tests."], "values": {"mean_charges_e": {"Ba": 1.46, "Sr": 1.49, "O": -1.49, "Te": -1.45}, "mean_basin_volumes_Å3": {"Ba": 29.7, "Sr": 19.1, "O": 19.6, "Te": 53.1}}, "structure": {"cell": {"a": 4.48, "b": 14.943, "c": 7.255}, "sites": [["Ba", "4c", 0, 0.3134, 0.25], ["Sr", "4a", 0, 0, 0], ["O", "4c", 0, 0.8941, 0.25], ["Te", "4c", 0, 0.6205, 0.25]], "relaxed_in": "r²SCAN+rVV10", "starting_structure": "a calculated one from the Open Quantum Materials Database"}, "ground_state": {"method": "r²SCAN+rVV10", "program": "our DFT code", "energy_above_hull_meV_per_atom": 96, "magnetic_order": "none"}, "notes_on_the_results": {"notes": ["The remaining notes are on the crystal's structure and ground state.", "The crystal's relaxation began in space group Pnma with 16 atoms in the primitive cell, and ended within 0.03 Å of the higher symmetry of space group Cmcm."]}, "run_times": {"this_property": ["Our DFT code, r²SCAN+rVV10 single point with Bader charges (8 atoms, 160 k-points): 27 s on 4 vCPUs (Intel Xeon)."]}}